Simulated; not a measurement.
{"formula": "Ba2Pd6InSi", "space_group": "R-3m", "property": "relaxed structure and formation energy", "method": {"name": "r²SCAN", "program": "dft", "known_error": "On alloys and other crystals with few anions or none in our tests, it missed measured formation enthalpies by 0.05 eV per atom and volumes by 1.5% on average. Its competing phases and elements may have used any of our builds. Put on one zero, their energies agreed within 0.13 meV per atom in nine of ten, but about one magnetic run in fifty ended in another state."}, "notes": ["A learned potential took the relaxation's first steps, and DFT finished it. No distortion of lower symmetry was looked for, except any that an order of spins or orbitals brings, so the crystal may be unstable against one.", "The hull is built from a list of measured and predicted phases of these elements, in the same method. Most of those were relaxed by a learned potential and then loosely by DFT, which in a few left the potential's cell as it was.", "In our tests the cohesive energies of 22 transition metals missed by 0.4 eV per atom on average, and a compound carries its elements' errors in proportion.", "The states at the Fermi level are averaged over about 0.1 eV.", "Our list of phases has no other structure of this formula, so none was compared."], "structure": {"cell": {"a": 6.616, "c": 17.868}, "sites": [["Ba", "6c", 0, 0, 0.2832], ["Pd", "18h", 0.1394, 0.8606, 0.1201], ["In", "3a", 0, 0, 0], ["Si", "3b", 0, 0, 0.5]], "relaxed_in": "r²SCAN", "before_relaxation": {"source": "a calculated one from the Alexandria database", "space_group": "R-3m", "cell": {"a": 6.67, "c": 18.111}, "sites": [["Ba", "6c", 0, 0, 0.2824], ["Pd", "18h", 0.1401, 0.8599, 0.1195], ["In", "3a", 0, 0, 0], ["Si", "3b", 0, 0, 0.5]]}}, "values": {"formation_energy_eV_per_atom": -0.662, "energy_above_hull_meV_per_atom": 30, "cohesive_energy_eV_per_atom": 4.24, "band_gap_eV": 0.0, "states_at_fermi_level_per_eV_per_atom": 0.77, "unenhanced_sommerfeld_coefficient_mJ_per_K2_per_mol_of_atoms": 1.81, "density_g_per_cm3": 7.77, "volume_Å3_per_atom": 22.58, "magnetic_order": "none", "dimensions_of_bonding": 3, "is_polar": false, "nearest_neighbours_Å": {"Pd–Si": 2.37, "Pd–In": 2.67, "Ba–Pd": 3.32}, "neighbours": {"Ba": "12 Pd (3 at 3.32, 6 at 3.55 and 3 at 3.77 Å), 1 Si at 3.87 Å, 3 In at 3.92 Å and 3 Ba at 4.22 Å [3 more Si at 4.35 Å]", "Pd": "1 Si at 2.37 Å, 1 In at 2.67 Å, 4 Pd (2 at 2.77 and 2 at 2.78 Å) and 4 Ba (1 at 3.32, 2 at 3.55 and 1 at 3.77 Å)", "In": "6 Pd at 2.67 Å and 6 Ba at 3.92 Å [icosahedron]", "Si": "6 Pd at 2.37 Å and 2 Ba at 3.87 Å [6 more Ba at 4.35 Å]"}, "lowest_mixture_of_other_formulas": [{"formula": "BaPd3Si", "space_group": "I4_1md", "share_of_atoms": 0.429, "formation_energy_eV_per_atom": -0.724, "structure_is_by_analogy": true}, {"formula": "BaPd3In2", "space_group": "P6mm", "share_of_atoms": 0.257, "formation_energy_eV_per_atom": -0.707, "structure_is_from": "our own calculations"}, {"formula": "BaPd2", "space_group": "Fd-3m", "share_of_atoms": 0.214, "formation_energy_eV_per_atom": -0.648, "structure_is_from": "the Materials Project"}, {"formula": "Pd5InSi", "space_group": "P4/mmm", "share_of_atoms": 0.1, "formation_energy_eV_per_atom": -0.613, "structure_is_by_analogy": true}], "energy_above_that_mixture_meV_per_atom": 30}, "notes_on_the_results": {"notes": ["The formation energy is relative to bcc Ba, fcc Pd (ferromagnetic in r²SCAN, unlike the real metal; the moments lower that metal by about 10 meV per Pd atom), tetragonal In and diamond Si.", "No lower state came from starting with parallel or opposed spins."]}, "run_times": {"relaxation_and_ground_state": ["The learned potential PET-MAD, first guess at the structure, which DFT may not use (10 atoms): 14 s on 4 vCPUs (AMD EPYC).", "r²SCAN single point, 7 runs (10 atoms): from 10 s (162 k-points, light settings) to 27 s (432 k-points) on 4 vCPUs (AMD EPYC), summing to 2.3 min.", "r²SCAN single point, 4 runs (spin-polarised, light settings): from 8 s (20 atoms, 81 k-points) to 13 s (10 atoms, 162 k-points) on 16 vCPUs (AMD EPYC), summing to 41 s.", "r²SCAN relaxation (10 atoms, 196 k-points, 6 steps): 14 s on 16 vCPUs (AMD EPYC).", "r²SCAN single point with band energies (10 atoms, 6×6×6 k-mesh, bands at 111 k-points): 13 s on 16 vCPUs (AMD EPYC).", "Together these used 28 vCPU-minutes."]}}